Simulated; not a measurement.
{"formula": "FePO4", "space_group": "Cmcm", "property": "shifts of the vibrations at Γ with pressure", "method": {"name": "harmonic modes at Γ, from force constants by displacements in r²SCAN+U, in cells with 2% less and more volume, with the shape and atoms relaxed, in the same magnetic order", "program": "The DFT code, with our own scripts for the modes and their slopes", "known_error": "We haven't tested a magnet's slopes against measurement, but in 14 insulators without moments, half of 62 measured slopes, all under 10 cm⁻¹ per GPa, were met within 0.4."}, "notes": ["A Grüneisen parameter is −d ln ν/d ln V, and a slope is that times the frequency over the bulk modulus, both at zero pressure and 0 K.", "In our tests, two codes' Grüneisen parameters differed by up to 0.15 for lines above 170 cm⁻¹, and mostly by up to 0.4 for those from 90 to 150, and none under 90 was compared. For a line near 90 cm⁻¹ that pressure softens fast, they were −5.9 and −4.4.", "Polar modes are taken at their transverse frequencies.", "The remaining notes are on the crystal's structure and ground state.", "In our tests on oxides, the gap in r²SCAN with a U missed measured ones by 0.5 eV on average, and was about as often too wide as too narrow.", "r²SCAN+U can choose the wrong magnetic order, or give one to a crystal that really has none."], "caution": "The crystal's structure or ground state is in some doubt; see the notes after the results.", "values": {"highest_mode_slope_cm-1_per_GPa": 4.9, "highest_mode_gruneisen_parameter": 0.44, "least_gruneisen_parameter_of_modes_from_50_cm-1": 0.12, "modes": [{"frequency_cm-1": 131, "symmetry": "Au", "allowed_in": "neither Raman nor infrared", "gruneisen_parameter": 4.2, "slope_cm-1_per_GPa": 5.2, "kinetic_energy_and_motion": "Fe 100%"}, {"frequency_cm-1": 167, "symmetry": "B1u", "allowed_in": "infrared", "gruneisen_parameter": 4.7, "slope_cm-1_per_GPa": 7.5, "kinetic_energy_and_motion": "Fe 66%, O 20%; stretches Fe–O"}, {"frequency_cm-1": 186, "symmetry": "B3g", "allowed_in": "Raman", "gruneisen_parameter": 0.75, "slope_cm-1_per_GPa": 1.3, "kinetic_energy_and_motion": "O 68%, P 32%; shifts PO₄ groups"}, {"frequency_cm-1": 187, "symmetry": "B3u", "allowed_in": "infrared", "gruneisen_parameter": 0.12, "slope_cm-1_per_GPa": 0.2, "kinetic_energy_and_motion": "O 78%, Fe 21%; turns PO₄ groups"}, {"frequency_cm-1": 189, "symmetry": "B1u", "allowed_in": "infrared", "gruneisen_parameter": 0.19, "slope_cm-1_per_GPa": 0.3, "kinetic_energy_and_motion": "Fe 60%, O 40%"}, {"frequency_cm-1": 223, "symmetry": "B1g", "allowed_in": "Raman", "gruneisen_parameter": 0.99, "slope_cm-1_per_GPa": 2.1, "kinetic_energy_and_motion": "O 98%; turns PO₄ groups"}, {"frequency_cm-1": 246, "symmetry": "Au", "allowed_in": "neither Raman nor infrared", "gruneisen_parameter": 0.44, "slope_cm-1_per_GPa": 1.1, "kinetic_energy_and_motion": "O 100%; turns PO₄ groups"}, {"frequency_cm-1": 262, "symmetry": "B1g", "allowed_in": "Raman", "gruneisen_parameter": 1.6, "slope_cm-1_per_GPa": 4.0, "kinetic_energy_and_motion": "O 68%, P 32%; shifts PO₄ groups"}, {"frequency_cm-1": 267, "symmetry": "B3u", "allowed_in": "infrared", "gruneisen_parameter": 1.97, "slope_cm-1_per_GPa": 5.0, "kinetic_energy_and_motion": "O 63%, Fe 36%; stretches Fe–O"}, {"frequency_cm-1": 284, "symmetry": "Ag", "allowed_in": "Raman", "gruneisen_parameter": 0.59, "slope_cm-1_per_GPa": 1.6, "kinetic_energy_and_motion": "O 71%, P 29%; shifts PO₄ groups"}, {"frequency_cm-1": 289, "symmetry": "B2u", "allowed_in": "infrared", "gruneisen_parameter": 1.27, "slope_cm-1_per_GPa": 3.5, "kinetic_energy_and_motion": "Fe 84%, O 16%"}, {"frequency_cm-1": 318, "symmetry": "B2g", "allowed_in": "Raman", "gruneisen_parameter": 1.9, "slope_cm-1_per_GPa": 5.8, "kinetic_energy_and_motion": "O 100%; turns PO₄ groups"}, {"frequency_cm-1": 386, "symmetry": "B1u", "allowed_in": "infrared", "gruneisen_parameter": 1.26, "slope_cm-1_per_GPa": 4.7, "kinetic_energy_and_motion": "O 70%, Fe 30%; turns PO₄ groups"}, {"frequency_cm-1": 386, "symmetry": "B2u", "allowed_in": "infrared", "gruneisen_parameter": 0.22, "slope_cm-1_per_GPa": 0.8, "kinetic_energy_and_motion": "Fe 59%, O 36%"}, {"frequency_cm-1": 421, "symmetry": "B3g", "allowed_in": "Raman", "gruneisen_parameter": 1.23, "slope_cm-1_per_GPa": 5.0, "kinetic_energy_and_motion": "O 91%; turns PO₄ groups"}, {"frequency_cm-1": 438, "symmetry": "Au", "allowed_in": "neither Raman nor infrared", "gruneisen_parameter": 1.34, "slope_cm-1_per_GPa": 5.7, "kinetic_energy_and_motion": "O 100%; bends PO₄ groups"}, {"frequency_cm-1": 441, "symmetry": "Ag", "allowed_in": "Raman", "gruneisen_parameter": 0.15, "slope_cm-1_per_GPa": 0.6, "kinetic_energy_and_motion": "O 99%; bends PO₄ groups"}, {"frequency_cm-1": 461, "symmetry": "B2g", "allowed_in": "Raman", "gruneisen_parameter": 0.84, "slope_cm-1_per_GPa": 3.7, "kinetic_energy_and_motion": "O 100%; bends PO₄ groups"}, {"frequency_cm-1": 478, "symmetry": "B2u", "allowed_in": "infrared", "gruneisen_parameter": 0.57, "slope_cm-1_per_GPa": 2.6, "kinetic_energy_and_motion": "O 87%; bends PO₄ groups"}, {"frequency_cm-1": 527, "symmetry": "B3u", "allowed_in": "infrared", "gruneisen_parameter": 0.38, "slope_cm-1_per_GPa": 1.9, "kinetic_energy_and_motion": "O 59%, P 36%; bends PO₄ groups"}, {"frequency_cm-1": 539, "symmetry": "Ag", "allowed_in": "Raman", "gruneisen_parameter": 0.21, "slope_cm-1_per_GPa": 1.1, "kinetic_energy_and_motion": "O 68%, P 32%; bends PO₄ groups"}, {"frequency_cm-1": 539, "symmetry": "B2u", "allowed_in": "infrared", "gruneisen_parameter": 0.21, "slope_cm-1_per_GPa": 1.1, "kinetic_energy_and_motion": "O 57%, P 37%; bends PO₄ groups"}, {"frequency_cm-1": 545, "symmetry": "B1g", "allowed_in": "Raman", "gruneisen_parameter": 0.32, "slope_cm-1_per_GPa": 1.7, "kinetic_energy_and_motion": "O 72%, P 28%; bends PO₄ groups"}, {"frequency_cm-1": 638, "symmetry": "B1u", "allowed_in": "infrared", "gruneisen_parameter": 0.21, "slope_cm-1_per_GPa": 1.3, "kinetic_energy_and_motion": "O 67%, P 26%; bends PO₄ groups"}, {"frequency_cm-1": 646, "symmetry": "B3g", "allowed_in": "Raman", "gruneisen_parameter": 0.42, "slope_cm-1_per_GPa": 2.6, "kinetic_energy_and_motion": "O 82%, P 18%; bends PO₄ groups"}, {"frequency_cm-1": 894, "symmetry": "B3u", "allowed_in": "infrared", "gruneisen_parameter": 0.47, "slope_cm-1_per_GPa": 4.0, "kinetic_energy_and_motion": "O 58%, P 42%; stretches P–O antisymmetrically"}, {"frequency_cm-1": 900, "symmetry": "B1g", "allowed_in": "Raman", "gruneisen_parameter": 0.5, "slope_cm-1_per_GPa": 4.3, "kinetic_energy_and_motion": "O 61%, P 39%; stretches P–O antisymmetrically"}, {"frequency_cm-1": 929, "symmetry": "B2u", "allowed_in": "infrared", "gruneisen_parameter": 0.49, "slope_cm-1_per_GPa": 4.4, "kinetic_energy_and_motion": "O 81%, P 18%; stretches P–O"}, {"frequency_cm-1": 938, "symmetry": "Ag", "allowed_in": "Raman", "gruneisen_parameter": 0.54, "slope_cm-1_per_GPa": 4.8, "kinetic_energy_and_motion": "O 79%, P 21%; stretches P–O"}, {"frequency_cm-1": 1043, "symmetry": "Ag", "allowed_in": "Raman", "gruneisen_parameter": 0.25, "slope_cm-1_per_GPa": 2.5, "kinetic_energy_and_motion": "O 82%, P 18%; stretches P–O"}, {"frequency_cm-1": 1049, "symmetry": "B2u", "allowed_in": "infrared", "gruneisen_parameter": 0.25, "slope_cm-1_per_GPa": 2.5, "kinetic_energy_and_motion": "O 79%, P 20%; stretches P–O"}, {"frequency_cm-1": 1071, "symmetry": "B1u", "allowed_in": "infrared", "gruneisen_parameter": 0.52, "slope_cm-1_per_GPa": 5.4, "kinetic_energy_and_motion": "O 61%, P 39%; stretches P–O antisymmetrically"}, {"frequency_cm-1": 1140, "symmetry": "B3g", "allowed_in": "Raman", "gruneisen_parameter": 0.44, "slope_cm-1_per_GPa": 4.9, "kinetic_energy_and_motion": "O 59%, P 41%; stretches P–O antisymmetrically"}], "bulk_modulus_GPa": 104, "percent_change_of_axes_for_1_percent_of_volume": {"a": 0.1, "b": 0.4, "c": 0.49}}, "measured": ["Measured: bulk modulus 104 GPa (high-pressure neutron powder diffraction)."], "structure": {"cell": {"a": 5.233, "b": 7.805, "c": 6.363}, "sites": [["Fe", "4a", 0, 0, 0], ["P", "4c", 0, 0.3491, 0.25], ["O", "8f", 0, 0.2423, 0.0511], ["O", "8g", 0.2432, 0.4659, 0.25]], "relaxed_in": "r²SCAN+U (U = 2.5 eV on Fe)", "starting_structure": "a calculated one from the Materials Project"}, "ground_state": {"method": "r²SCAN+U", "program": "dft", "energy_above_hull_meV_per_atom": 0, "magnetic_order": "antiferromagnetic"}, "notes_on_the_results": {"notes": ["A separate calculation of its harmonic spectrum, by frozen waves, found no imaginary mode at its own wavevectors.", "The remaining notes are on the crystal's structure and ground state.", "In rougher runs, whose k-points may differ, another magnetic order lies only 2.6 meV per Fe above the one that is given, and has a gap in r²SCAN+U that is about 0.3 eV narrower."]}, "run_times": {"this_property": ["r²SCAN+U relaxation in a fixed cell, 6 runs (12 atoms, 320 k-points, spin-polarised): from 16 s (2 steps) to 25 s (6 steps) on 16 vCPUs (AMD EPYC), summing to 2.0 min.", "r²SCAN+U finite-difference Γ-point phonons with their ground state, 3 runs (12 atoms, 128 k-points, spin-polarised): 2.6 to 3.1 min each on 16 vCPUs (Intel Xeon), summing to 8.6 min.", "Together these used 2.8 vCPU-hours."]}}